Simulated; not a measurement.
{"molecule": "Ru(CO)4", "what": "How tetracarbonylruthenium ionises, takes up an electron and breaks into ions, in the gas", "formula": "C4O4Ru", "ligands": {"CO": "carbonyl"}, "about": "Each species is calculated as one molecule in vacuum, in its lowest form found. Molecules are chosen to fill series, and some have never been made.", "series": ["The ions of M(CO)4, in the gas", "The ions of Ru(CO)3L (L neutral), in the gas", "The ions of RuHₙ(CO)4, in the gas", "The ions of RuFₙ(CO)4, in the gas", "The ions of RuClₙ(CO)4, in the gas", "The ions of RuBrₙ(CO)4, in the gas", "The ions of RuIₙ(CO)4, in the gas", "The ions of Ru(CO)ₙ, in the gas", "The ions of Ru(CO)₄₋ₙ(PF3)ₙ, in the gas", "Ions by the loss of CO from M(CO)4, in the gas", "Ions by the loss of CO from Ru(CO)3L (L neutral), in the gas", "Ions by the loss of L from Ru(CO)3L (L neutral), in the gas", "Ions by the loss of CO from RuHₙ(CO)4, in the gas", "Ions by the loss of CO from RuFₙ(CO)4, in the gas", "Ions by the loss of CO from RuClₙ(CO)4, in the gas", "Ions by the loss of CO from RuBrₙ(CO)4, in the gas", "Ions by the loss of CO from RuIₙ(CO)4, in the gas", "Ions by the loss of CO from Ru(CO)ₙ, in the gas"], "method": {"program": "PySCF 2.15.1, with density fitting. Our own code converges most of its orbitals, by direct minimisation, moves the atoms, and does some of its sums in a faster order.", "structures": "Relaxed in ωB97X-D3(BJ) and def2-TZVP (def2-SVP on C and H past 12 atoms), with core potentials beyond Kr, and with diffuse s and p functions for an anion. Differences of its forces gave the harmonic vibrations. Hirshfeld's charges and spins rest on spherical, spin-restricted Hartree–Fock atoms in their ground configurations, with fractional fillings.", "search": "A neutral's shapes, conformers and spins were searched with the learned potential OrbMol-v2, and then with DFT. Each ion was relaxed in its likely spins, first in def2-SVP, from the neutral's structure, from forms that the potential proposed and, with up to 8 atoms, from stretched and bent ones. It's the lowest form that any start reached, even if its bonds changed. Other isomers weren't searched for, and may lie lower.", "energies": "Differences of single points on those structures, with all electrons and scalar relativity (X2C), in x2c-TZVPPall with diffuse s, p and d functions (on H, x2c-TZVPall with a diffuse s). Each electronic state is the lowest found in ωB97X-D3(BJ), and the other methods start from it. Open shells are unrestricted, and so is a singlet where that was found to lower it. The main method is ωB97M-V, whose VV10 term is added after convergence, and B2GP-PLYP is a double hybrid. Each species has the spin that is lowest in ωB97M-V, unless all three other functionals put another lower. PBE0, and r²SCAN more so, tend to spread a hole or an extra electron too widely, which makes such ions too stable. An anion counts only if it holds its electron, in ωB97M-V and at its own structure, since the energy of one that doesn't depends on the basis.", "CCSD(T)": "On BHandHLYP's determinant of the same state, in x2c-QZVPPall with diffuse s to f functions (on H, x2c-TZVPPall with diffuse s and p). The empty orbitals are cut to the natural ones with fillings over about 10⁻⁴, and MP2 adds the rest. The valence is correlated, with the outer core of groups 1 to 12 and the filled d shell of groups 13 and 14. It isn't extrapolated to a complete basis.", "shared_terms": "Every method's value includes the same spin–orbit shift, from two-component X2C with Boettger's screening, in a split-valence basis, with 30% exact and 70% non-collinear Slater exchange, whose spin part is scaled where a transition metal's spin would otherwise change. In tests that scaling itself lowered a state by up to 0.14 eV (2% of an ionisation energy), and which states had it isn't recorded. The shift can also miss much of a degenerate level's lowering, which matters most in small radicals of heavy metals. Adiabatic values and thresholds are for 0 K, with the same unscaled zero-point energies. Vertical ones have none. An affinity is positive where the anion lies below the neutral.", "neutrals_whose_search_was_refined_in_PBE0-D3(BJ)_in_dft": ["Ru(CO)4", "Ru(CO)3", "CO"]}, "checks_against_measurements": ["On 24 measured vertical ionisation energies of transition metals' compounds (d⁰ and d¹⁰ halides and oxides, metallocenes and two carbonyls), ωB97M-V is off by a mean of 0.22 eV (2.3%), which passes the limit of 5% that was set beforehand, as do its trends. It had no case like this one, so this counts as unchecked.", "On 23 measured adiabatic ionisation energies of transition metals' compounds (small oxides, carbonyls, Cp compounds and three monofluorides), ωB97M-V is off by a mean of 0.22 eV (2.9%), which passes the limit of 5% that was set beforehand, as do its trends. It had no case like this one, so this counts as unchecked.", "On 36 measured adiabatic electron affinities of transition metals' compounds (mostly oxides and carbonyls, with only two halides), ωB97M-V is off by a mean of 0.20 eV (9.8%), which passes the limit of 12% that was set beforehand, as do its trends. It had no case like this one, so this counts as unchecked.", "On 14 measured vertical detachment energies (two thirds of them of metal halides' closed-shell anions), ωB97M-V is off by a mean of 0.13 eV (2.7%), but that is too few to judge. It gave no value for 1 more. Its mean signed error is -2.0%, and its largest is 0.22 eV. Its differences between related molecules are 17% off, and 5 of the 5 that are clearly not zero have the right sign. The other methods' mean errors are PBE0-D3(BJ) 11.1% on 14, r²SCAN-D4 15.0% on 14, B2GP-PLYP-D3(BJ) 5.4% on 14, CCSD(T) 1.2% on 14.", "On 16 measured thresholds of dissociative ionisation (of halomethanes, three hydrides and three carbonyls), ωB97M-V is off by a mean of 0.25 eV (2.1%), which passes the limit of 3% that was set beforehand, as do its trends. It had no case like this one, so this counts as unchecked.", "Vertical affinities and the other thresholds have no check of their own."], "check_of_the_search": "120 of these molecules, of up to 25 atoms, were drawn at random and calculated again from other starts, with twice the search. Of 63 main-group ones, 59 kept their ionisation energies and adiabatic affinity within 0.05 eV (about 0.5% of an ionisation energy), and in 1 a value changed by over 0.2 eV or only one search found the ion. Of 57 with a transition metal, 54 kept their ionisation energies and adiabatic affinity within 0.05 eV (about 0.5% of an ionisation energy), and in none a value changed by over 0.2 eV or only one search found the ion.", "check_in_a_second_code": "Psi4 1.11 repeated ωB97M-V's single points for 56 small molecules drawn at random, from its own first guess and with no search for the electronic state. Of 99 adiabatic ionisation energies and affinities, 88 agree within 0.02 eV (about 0.2% of an ionisation energy, or 1% of an affinity), and 9 differ by over 0.1 eV. In 8 of those Psi4's total energies are the higher, as they would be if it stopped in a higher state. The median difference is 0.3 meV. ", "doubts": ["Some of these results are doubtful; see the notes after them."], "ionisation": {"vertical_ionisation_energy": {"eV": {"ωB97M-V": 8.12, "PBE0-D3(BJ)": 8.32, "r²SCAN-D4": 8.47, "B2GP-PLYP-D3(BJ)": 8.61, "CCSD(T)": 8.35}, "agreement": "They agree on its sign, and span 0.49 eV (6% of ωB97M-V's).", "of_which_eV": {"spin–orbit": -0.02}}, "adiabatic_ionisation_energy": {"eV": {"ωB97M-V": 7.14, "PBE0-D3(BJ)": 7.47, "r²SCAN-D4": 7.72, "B2GP-PLYP-D3(BJ)": 7.79, "CCSD(T)": 7.47}, "agreement": "They agree on its sign, and span 0.65 eV (9% of ωB97M-V's).", "of_which_eV": {"zero-point": 0.01, "spin–orbit": -0.01}}, "the_ion's_relaxation_from_the_neutral's_structure_in_ωB97M-V_eV": -1.01, "the_orbital_that_is_emptied_in_ωB97M-V": {"percent_on": {"Ru 4d": 78, "Ru 5s": 8, "C 2p": 6, "O 2p": 6}, "rms_radius_Å": 1.4, "without_that_electron_it_is_a": "doublet"}}, "attachment": {"vertical_electron_affinity": {"eV": {"ωB97M-V": 1.34, "PBE0-D3(BJ)": 1.49, "r²SCAN-D4": 1.59, "B2GP-PLYP-D3(BJ)": 1.41, "CCSD(T)": 1.35}, "agreement": "They agree on its sign, and span 0.25 eV (19% of ωB97M-V's).", "of_which_eV": {"spin–orbit": 0.0}}, "adiabatic_electron_affinity": {"eV": {"ωB97M-V": 1.7, "PBE0-D3(BJ)": 1.93, "r²SCAN-D4": 2.12, "B2GP-PLYP-D3(BJ)": 1.96, "CCSD(T)": 1.79}, "agreement": "They agree on its sign, and span 0.42 eV (25% of ωB97M-V's).", "of_which_eV": {"zero-point": 0.04, "spin–orbit": 0.0}}, "anion's_vertical_detachment_energy": {"eV": {"ωB97M-V": 2.23, "PBE0-D3(BJ)": 2.38, "r²SCAN-D4": 2.47, "B2GP-PLYP-D3(BJ)": 2.42, "CCSD(T)": 2.26}, "agreement": "They agree on its sign, and span 0.24 eV (11% of ωB97M-V's).", "of_which_eV": {"spin–orbit": 0.0}}, "the_ion's_relaxation_from_the_neutral's_structure_in_ωB97M-V_eV": -0.32, "the_extra_electron's_orbital_in_the_relaxed_anion_in_ωB97M-V": {"percent_on": {"C 2p": 45, "O 2p": 20, "Ru 4d": 17, "C 2s": 8, "beyond the free atoms' filled and partly filled shells": 7}, "rms_radius_Å": 2.2, "without_that_electron_it_is_a": "singlet"}}, "breaking": {"a_threshold_is": "The least energy that an electron has to bring, for two parts at rest in their lowest forms. An ion can appear later than that, since no barrier or rate of breaking is calculated, and attachment happens only at the molecule's resonances, which aren't calculated either. A negative threshold means that the step gives out energy. To break a bond into neutrals or an ion pair, an electron usually has to excite the molecule first, which can take several eV more than the energy given. Only the breaks that are listed were calculated, and another, such as one within a ligand or the loss of H2 or HX, may need less.", "breaks": [{"parts": [{"species": "Ru(CO)3", "name": "tricarbonylruthenium", "spins": {"Ru(CO)3": "singlet", "Ru(CO)3⁺": "doublet", "Ru(CO)3⁻": "doublet"}, "in_ωB97M-V_eV": {"adiabatic ionisation energy": 7.16, "adiabatic electron affinity": 1.58}}, {"species": "CO", "name": "carbon monoxide", "spins": {"CO": "singlet", "CO⁺": "doublet"}, "in_ωB97M-V_eV": {"adiabatic ionisation energy": 14.21}, "notes": ["No form of CO⁻ was found that holds its electron and lies less than 1 eV above CO, in ωB97X-D3(BJ) and without zero-point energy."]}], "thresholds": [{"bond dissociation energy at 0 K": "Ru(CO)4 → Ru(CO)3 + CO", "eV": {"ωB97M-V": 1.61, "PBE0-D3(BJ)": 1.82, "r²SCAN-D4": 1.88, "B2GP-PLYP-D3(BJ)": 1.81, "CCSD(T)": 1.67}, "agreement": "They agree on its sign, and span 0.27 eV (17% of ωB97M-V's).", "of_which_eV": {"zero-point": -0.09, "spin–orbit": 0.0}}, {"dissociative ionisation": "e⁻ + Ru(CO)4 → Ru(CO)3⁺ + CO + 2 e⁻", "eV": {"ωB97M-V": 8.77, "PBE0-D3(BJ)": 9.29, "r²SCAN-D4": 9.58, "B2GP-PLYP-D3(BJ)": 9.61, "CCSD(T)": 9.2}, "agreement": "They agree on its sign, and span 0.84 eV (10% of ωB97M-V's).", "of_which_eV": {"zero-point": -0.08, "spin–orbit": -0.01}, "dissociation_energy_of_Ru(CO)4⁺_into_these_in_ωB97M-V_eV": 1.63}, {"dissociative ionisation": "e⁻ + Ru(CO)4 → Ru(CO)3 + CO⁺ + 2 e⁻", "eV": {"ωB97M-V": 15.83, "PBE0-D3(BJ)": 15.8, "r²SCAN-D4": 15.72, "B2GP-PLYP-D3(BJ)": 15.84, "CCSD(T)": 15.67}, "agreement": "They agree on its sign, and span 0.17 eV (1% of ωB97M-V's).", "of_which_eV": {"zero-point": -0.08, "spin–orbit": 0.0}, "dissociation_energy_of_Ru(CO)4⁺_into_these_in_ωB97M-V_eV": 8.69}, {"dissociative attachment": "e⁻ + Ru(CO)4 → Ru(CO)3⁻ + CO", "eV": {"ωB97M-V": 0.03, "PBE0-D3(BJ)": 0.01, "r²SCAN-D4": -0.11, "B2GP-PLYP-D3(BJ)": -0.17, "CCSD(T)": -0.12}, "agreement": "They leave its sign open, as one is within 0.05 eV of zero, and span 0.20 eV.", "of_which_eV": {"zero-point": -0.13, "spin–orbit": 0.0}, "dissociation_energy_of_Ru(CO)4⁻_into_these_in_ωB97M-V_eV": 1.73}, {"ion pair": "e⁻ + Ru(CO)4 → Ru(CO)3⁻ + CO⁺ + e⁻", "eV": {"ωB97M-V": 14.24, "PBE0-D3(BJ)": 13.98, "r²SCAN-D4": 13.72, "B2GP-PLYP-D3(BJ)": 13.85, "CCSD(T)": 13.88}, "agreement": "They agree on its sign, and span 0.52 eV (4% of ωB97M-V's).", "of_which_eV": {"zero-point": -0.12, "spin–orbit": 0.0}}]}], "notes": ["In ωB97M-V the lowest dissociative ionisation here is e⁻ + Ru(CO)4 → Ru(CO)3⁺ + CO + 2 e⁻, at 8.77 eV. It's the lowest in the other methods too."]}, "structures": [{"species": "Ru(CO)4", "spin": "singlet", "in_ωB97X-D3(BJ)": {"parts": [{"part": "Ru", "count": 1, "Hirshfeld_charge_e": 0.16}, {"part": "CO", "count": 2, "distances_Å": {"Ru–C": 1.949}, "Hirshfeld_charge_e": 0.0}, {"part": "CO", "count": 2, "distances_Å": {"Ru–C": 1.912}, "Hirshfeld_charge_e": -0.08}], "angles_degrees": {"C–Ru–C": [91, 139, 175]}, "zero_point_energy_eV": 0.898, "atoms_Å": "Ru 0.000 0.000 0.000; C -0.962 0.852 1.465; O -1.546 1.317 2.318; C 1.497 -0.334 1.141; O 2.456 -0.362 1.758; C -0.618 1.335 -1.221; O -0.821 2.226 -1.904; C 0.849 -0.983 -1.453; O 1.316 -1.584 -2.293"}}, {"species": "Ru(CO)4⁺", "spin": "doublet", "⟨S²⟩_in_ωB97M-V": 0.75, "spins_relaxed": ["doublet", "quartet"], "starts_relaxed": {"by the learned potential": 20, "by DFT": 4}, "in_ωB97X-D3(BJ)": {"parts": [{"part": "Ru", "count": 1, "Hirshfeld_charge_e": 0.41, "Hirshfeld_spin": 0.97}, {"part": "CO", "count": 4, "distances_Å": {"Ru–C": 2.0}, "Hirshfeld_charge_e": 0.15, "Hirshfeld_spin": 0.01}], "angles_degrees": {"C–Ru–C": [90, 180]}, "zero_point_energy_eV": 0.91, "atoms_Å": "Ru 0.000 0.000 0.000; C -0.934 0.904 1.520; O -1.456 1.411 2.372; C 1.233 -0.900 1.292; O 1.924 -1.405 2.017; C -1.232 0.902 -1.293; O -1.923 1.406 -2.017; C 0.933 -0.906 -1.520; O 1.456 -1.412 -2.373"}}, {"species": "Ru(CO)4⁻", "spin": "doublet", "⟨S²⟩_in_ωB97M-V": 0.76, "starts_relaxed": {"by the learned potential": 16, "by DFT": 2}, "in_ωB97X-D3(BJ)": {"parts": [{"part": "Ru", "count": 1, "Hirshfeld_charge_e": 0.05, "Hirshfeld_spin": 0.31}, {"part": "CO", "count": 2, "distances_Å": {"Ru–C": 1.913}, "Hirshfeld_charge_e": -0.26, "Hirshfeld_spin": 0.24}, {"part": "CO", "count": 2, "distances_Å": {"Ru–C": 1.885}, "Hirshfeld_charge_e": -0.27, "Hirshfeld_spin": 0.11}], "angles_degrees": {"C–Ru–C": [97, 124, 148]}, "zero_point_energy_eV": 0.86, "atoms_Å": "Ru 0.000 0.000 0.000; C -1.178 0.480 1.429; O -1.885 0.777 2.296; C 1.588 -0.061 1.014; O 2.592 0.006 1.589; C -0.452 1.406 -1.172; O -0.627 2.321 -1.861; C 0.513 -1.274 -1.332; O 0.831 -2.039 -2.140"}}], "notes_on_the_results": {"doubts": ["ωB97M-V is 0.44 eV from CCSD(T) for e⁻ + Ru(CO)4 → Ru(CO)3⁺ + CO + 2 e⁻ (and over 0.35 eV for 1 more threshold), so the main value is unsure.", "CCSD(T) is unsure, since its triples move it by 0.66 eV for e⁻ + Ru(CO)4 → Ru(CO)3⁺ + CO + 2 e⁻."]}, "run_times": ["ωB97X-D3(BJ) relaxations of a neutral species, with its vibrations, and its single points in four functionals and with spin–orbit coupling, and its ions at that structure, its Hartree–Fock orbitals and its dipole in small fields, in PySCF, 2 runs (7 to 9 atoms): 839 to 1,235 s each on 8 vCPUs (AMD EPYC).", "CCSD(T) in a quadruple-zeta basis, in PySCF, 6 runs (9 atoms): 1,214 to 8,499 s each on 32 vCPUs (AMD EPYC).", "search over the ions' shapes, conformers and spins, with the learned potential OrbMol-v2, 2 runs (7 to 9 atoms): 23 s each on 4 vCPUs (AMD EPYC, Intel Xeon).", "ωB97X-D3(BJ) relaxations of a cation, with its vibrations, and its single points in four functionals and with spin–orbit coupling, in PySCF, 2 runs (7 to 9 atoms): 746 to 1,551 s each on 8 vCPUs (AMD EPYC).", "ωB97X-D3(BJ) relaxations of an anion, with its vibrations, and its single points in four functionals and with spin–orbit coupling, in PySCF, 2 runs (7 to 9 atoms): 928 to 1,226 s each on 8 vCPUs (AMD EPYC, Intel Xeon).", "CCSD(T) in a quadruple-zeta basis, in PySCF, 6 runs (7 atoms): 481 to 4,611 s each on 16 vCPUs (AMD EPYC).", "ωB97X-D3(BJ) relaxations of a neutral species, with its vibrations, and its single points in four functionals and with spin–orbit coupling, and its ions at that structure, its Hartree–Fock orbitals and its dipole in small fields, in PySCF (2 atoms): 21 s on 4 vCPUs (AMD EPYC).", "CCSD(T) in a quadruple-zeta basis, in PySCF, 2 runs (2 atoms): 7 to 11 s each on 4 vCPUs (AMD EPYC).", "ωB97X-D3(BJ) relaxations of a cation, with its vibrations, and its single points in four functionals and with spin–orbit coupling, in PySCF (2 atoms): 26 s on 4 vCPUs (AMD EPYC).", "ωB97X-D3(BJ) relaxations of an anion, in PySCF (2 atoms): 14 s on 4 vCPUs (AMD EPYC)."]}